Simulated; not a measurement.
{"formula": "SrCaRu2O8", "space_group": "P-3m1", "property": "orbital make-up of the electronic states", "method": {"name": "r²SCAN, with Löwdin's projections of the states", "program": "our DFT code", "known_error": "In our tests on 61 crystals, our DFT code and VASP agreed within 0.05 eV on a centre and 1 point on a share nine times in ten, but another choice of orbitals often changes a share by 10 to 60% of itself, and typically moves a centre by 0.1 eV, or by 0.3 for an early metal's d and 0.7 for a metal's p."}, "notes": ["Our DFT code projects the states on free atoms' orbitals, made orthogonal by Löwdin's method, and our own script averages over energy, so counts and shares are approximate.", "A shell's centre is the mean energy of the middle 80% of its filled states, over all its element's atoms, and its marks are the means around their 10% and 90% points. Its count includes its share of the bonds, so a formally empty shell has one too.", "What a shell has below the lowest energy that is counted, as in the 2s bands of N, O and F, is left out, so its count can be short.", "Energies are from the valence-band top, and states are counted down to −12 eV. A shell may have gaps between its marks, so its centre is a mean and needn't be a level. Weight in a distant band can pull a mark far out, and the centre too.", "The shares of the highest filled and the lowest empty state are means over any states that are degenerate with them. Those within 0.3 eV can differ, since a flatter band nearby can outweigh that state.", "The rest of the states lies in shells that aren't named, such as most elements' outer s, or in no orbital, as between the atoms. Most metals' empty p shells aren't projected on, so their neighbours' counts and shares take in part of that weight.", "The empty d shells of Sr and Ca are projected on for the shares, and not for the counts.", "The d shells of Sr and Ca are wide enough to take in part of the neighbours' states, so their weight in the filled states can be too high.", "The remaining notes are on the crystal's structure and ground state.", "r²SCAN can choose the wrong magnetic order, or give one to a crystal that really has none."], "caution": "The crystal's structure or ground state is in some doubt; see the notes after the results.", "values": {"filled_shells": {"Ru 4d": {"electrons_per_atom": 5.4, "centre_eV": -5.8, "lower_mark_eV": -6.8, "upper_mark_eV": -1.0}, "O 2p": {"electrons_per_atom": 4.8, "centre_eV": -3.87, "lower_mark_eV": -6.5, "upper_mark_eV": -1.8}}, "shares_within_0.3_eV_of_the_valence_band_top_percent": {"O 2p": 56, "Ru 4d": 38, "Ca 3d": 1, "Sr 4d": 1, "the rest": 3}, "shares_within_0.3_eV_of_the_conduction_band_bottom_percent": {"Ru 4d": 49, "O 2p": 44, "Ca 3d": 2, "Sr 4d": 1, "the rest": 4}, "shares_of_the_highest_filled_state_percent": {"O 2p": 59, "Ru 4d": 38, "Sr 4d": 1, "Ca 3d": 1, "the rest": 2}, "shares_of_the_lowest_empty_state_percent": {"Ru 4d": 50, "O 2p": 41, "Ca 3d": 3, "Sr 4d": 1, "the rest": 5}}, "structure": {"cell": {"a": 5.808, "c": 7.255}, "sites": [["Sr", "1a", 0, 0, 0], ["Ca", "1b", 0, 0, 0.5], ["Ru", "2d", "1/3", "2/3", 0.2065], ["O", "2d", "1/3", "2/3", 0.9658], ["O", "6i", 0.1643, 0.8357, 0.2762]], "relaxed_in": "r²SCAN", "starting_structure": "a calculated one from the Alexandria database"}, "ground_state": {"method": "r²SCAN", "program": "our DFT code", "energy_above_hull_meV_per_atom": 104, "magnetic_order": "antiferromagnetic"}, "notes_on_the_results": {"notes": ["The remaining notes are on the crystal's structure and ground state.", "Without a U, the gap in r²SCAN of a compound with moments on an open d shell can be several times too narrow.", "The ground state leaves out spin–orbit coupling, which is strong on Ru, and can change or remove the moments, and with them the order and any gap."]}, "run_times": {"this_property": ["Our DFT code, r²SCAN single point with density of states, 2 runs (24 atoms, 60 k-points, 480-point k-mesh for the density of states, spin-polarised): 1.7 to 1.8 min each on 16 vCPUs (AMD EPYC).", "Of these, the runs added for the analysis of the shells (methods run: r²SCAN) used 28 vCPU-minutes.", "Of these, the runs added for the analysis of the band edges (methods run: r²SCAN) used 27 vCPU-minutes.", "A calculation may also rest on runs that weren't added for it."]}}